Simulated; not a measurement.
{"molecule": "IrOCl", "what": "The cross section and rate for the ionisation of chlorooxoiridium by electrons, with its polarisability, in the gas", "formula": "ClIrO", "about": "Each species is calculated as one molecule in vacuum, in its lowest form found. Molecules are chosen to fill series, and some have never been made.", "series": ["The ions of MOCl, in the gas", "The ions of Ir(O)X, in the gas", "The ions of IrOₙCl, in the gas", "The ions of IrOClₙ, in the gas"], "method": {"structure": "The lowest form found of the neutral, a singlet, from starts that the learned potential OrbMol-v2 proposed. It was relaxed in ωB97X-D3(BJ), in PySCF.", "cross_section": "The binary-encounter-Bethe (BEB) model of Kim and Rudd (Phys. Rev. A 50, 3954), a formula with no fitted constant, on the binding and kinetic energies of Hartree–Fock orbitals from PySCF 2.15.1. Those are in def2-TZVP. The level with the largest share (99%) of the orbital that ωB97X-D3(BJ)'s ion lacks is moved to ωB97M-V's vertical ionisation energy, as is any that lies above that, and the others keep Hartree–Fock's energies, which are often too deep. The rates depend strongly on those levels, so they're rougher than the peak. It's the total over all the ions that a collision gives, but leaves out excitation followed by autoionisation. Orbitals of like energies are listed together. Atoms beyond Ne have that basis uncontracted, and SBKJC core potentials, after Huo and Kim (Chem. Phys. Lett. 319, 576). Ionisation from those cores is left out.", "on_G₀W₀'s_levels": "The same sum, on ωB97X-D3(BJ)'s orbitals in that basis, with their binding energies from PySCF's G₀W₀ (density-fitted, by analytic continuation), and with no level moved. Each estimates a band of the photoelectron spectrum, without spin–orbit coupling, though beyond about 20 eV a real band often breaks up into satellites. Levels that DFT puts deeper than 40 eV only keep DFT's energies, and are marked so. A level's make-up is Löwdin's, in the free atoms' orbitals.", "dipole_and_polarisability": "ωB97M-V without its VV10 term, in PySCF, with all electrons in x2c-TZVPPall and diffuse functions. The polarisability is the electronic part alone, from the dipole in small static fields."}, "checks_against_measurements": ["On 1 measured peak cross section of a transition metal's compound, BEB on Hartree–Fock's levels is off by 0.30 Å² (2.0%), but that is too few to judge. BEB on G₀W₀'s levels is off by 9.7%.", "The rates, and the cross sections away from the peak, aren't checked.", "On 23 measured first photoelectron bands of transition metals' compounds (mostly closed shells), G₀W₀ is off by a mean of 0.25 eV (2.6%) and at most 0.7 eV, which passes the limit of 5% that was set beforehand. Their deeper levels aren't checked.", "On 16 measured polarisabilities (of hydrides, halides, three metallocenes and OsO4), ωB97M-V is off by a mean of 0.31 Å³ (3.6%), which passes the limit of 6% that was set beforehand, as do its trends. It had no case like this one, so this counts as unchecked."], "doubts": ["Some of these results are doubtful; see the notes after them."], "vertical_ionisation_energy_eV": {"ωB97M-V": 10.15, "PBE0-D3(BJ)": 10.05, "r²SCAN-D4": 10.02, "B2GP-PLYP-D3(BJ)": 10.39, "CCSD(T)": 10.13}, "Hartree–Fock_orbitals_[binding_eV,kinetic_eV,electrons]": [[10.9, 43.3, 2, "moved to the ionisation energy"], [12.9, 50.5, 4], [14.1, 38.7, 4], [14.8, 40.0, 2], [16.2, 50.6, 4], [19.3, 58.4, 2], [30.6, 17.9, 2], [36.0, 81.0, 2], [69.8, 60.4, 6], [117.5, 46.0, 2], [562.2, 794.7, 2]], "BEB_cross_section_Å²": {"12 eV": 0.199, "15 eV": 0.843, "20 eV": 2.76, "30 eV": 5.59, "50 eV": 8.07, "70 eV": 8.74, "100 eV": 8.74, "200 eV": 7.24, "500 eV": 4.41, "1000 eV": 2.71}, "its_peak": {"eV": 83, "Å²": 8.83}, "BEB_rate_coefficient_for_Maxwellian_electrons_m³_per_s": {"kT = 2 eV": {"value": 1.4e-16, "with_the_methods'_highest_and_lowest_ionisation_energies": [1.3e-16, 1.5e-16]}, "kT = 3 eV": {"value": 1.3e-15, "with_the_methods'_highest_and_lowest_ionisation_energies": [1.2e-15, 1.3e-15]}, "kT = 5 eV": {"value": 9.6e-15, "with_the_methods'_highest_and_lowest_ionisation_energies": [9.3e-15, 9.8e-15]}, "kT = 10 eV": {"value": 5.5e-14, "with_the_methods'_highest_and_lowest_ionisation_energies": [5.4e-14, 5.6e-14]}}, "on_G₀W₀'s_levels": {"G₀W₀_levels_[binding_eV,kinetic_eV,electrons,make-up]": [[9.9, 41.5, 2, "43% Ir 6s, 37% Ir 5d"], [10.7, 57.5, 4, "92% Ir 5d"], [13.1, 31.4, 4, "76% Cl 3p"], [13.7, 42.6, 2, "59% Cl 3p, 34% O 2p"], [15.3, 53.3, 4, "50% O 2p, 38% Ir 5d"], [16.8, 56.0, 2, "40% O 2p, 26% Ir 5d"], [26.0, 18.4, 2, "90% Cl 3s"], [30.6, 82.1, 2, "79% O 2s"], [61.5, 61.1, 4, "100% Ir 5p", "DFT's"], [63.7, 60.2, 2, "97% Ir 5p", "DFT's"], [105.5, 46.9, 2, "98% Ir 5s", "DFT's"], [526.0, 793.9, 2, "100% O 1s", "DFT's"]], "BEB_cross_section_Å²": {"10 eV": 0.0142, "12 eV": 0.46, "15 eV": 1.6, "20 eV": 3.97, "30 eV": 7.15, "50 eV": 9.78, "70 eV": 10.4, "100 eV": 10.2, "200 eV": 8.34, "500 eV": 5.02, "1000 eV": 3.07}, "its_peak": {"eV": 78, "Å²": 10.4}, "BEB_rate_coefficient_for_Maxwellian_electrons_m³_per_s": {"kT = 2 eV": 2.6e-16, "kT = 3 eV": 2.1e-15, "kT = 5 eV": 1.4e-14, "kT = 10 eV": 7.3e-14}, "agreement": "Its first level, at 9.87 eV, is 1% below ωB97M-V's vertical ionisation energy without its spin–orbit shift. Its peak is 18% above that on Hartree–Fock's levels, and its rate at kT = 3 eV is 66% above theirs."}, "in_ωB97M-V": {"dipole_moment_D": 1.0, "mean_polarisability_Å³": 8.06}, "atoms_in_ωB97X-D3(BJ)_Å": "Ir 0.000 0.000 0.000; O -0.541 0.802 1.339; Cl 1.229 -1.320 -1.176", "notes_on_the_results": {"doubts": ["In the reference determinant of CCSD(T), IrOCl is a mixture of spins (⟨S²⟩ is 0.26, against 0.00 for a pure singlet), which makes CCSD(T) less sure.", "In the reference determinant of B2GP-PLYP-D3(BJ), IrOCl⁺ at the neutral's structure is a mixture of spins (⟨S²⟩ is 1.09, against 0.75 for a pure doublet), which makes B2GP-PLYP-D3(BJ) less sure."]}, "run_times": ["ωB97X-D3(BJ) relaxations of a neutral species, with its vibrations, and its single points in four functionals and with spin–orbit coupling, and its ions at that structure, its Hartree–Fock orbitals and its dipole in small fields, in PySCF (3 atoms): 699 s on 4 vCPUs (AMD EPYC).", "a repeat of a neutral's Hartree–Fock orbitals, in PySCF (3 atoms): 27 s on 16 vCPUs (AMD EPYC).", "ωB97X-D3(BJ) single points of a neutral and its cation, with the neutral's Hartree–Fock orbitals and G0W0 levels, in PySCF (3 atoms): 28 s on 4 vCPUs (AMD EPYC)."]}